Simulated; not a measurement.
{"formula": "Ba2GeSe2S2", "space_group": "P2_1/m", "property": "electronic permittivity and Born charges", "method": {"name": "HSE06 perturbation theory, with the ions held, on the structure from r²SCAN+rVV10", "program": "dft", "known_error": "In our tests of HSE06 on 19 crystals without moments, the electronic permittivity was typically 2% from the measured one, and at worst 35% too low."}, "notes": ["The indices and the reflectance, at normal incidence, hold well below the gap and above the vibrations, and the polarisability is by Clausius and Mossotti's relation. A single permittivity is a mean over directions, and the single index and the reflectance follow from the mean electronic permittivity. The principal indices are listed lowest first, and the birefringence is their spread.", "Tensors have x along a and y in the plane of a and b, and a Born tensor is that of the atom at its site's listed position, with a row for each direction of the field. An element's sites are numbered in the structure's order.", "The structure's stability wasn't tested in HSE06.", "The remaining notes are on the crystal's structure and ground state.", "The gap in r²SCAN+rVV10 is typically 20 to 30% too narrow, by our tests."], "caution": "Some of these results are doubtful; see the notes after them.", "structure": {"cell": {"a": 6.955, "b": 6.854, "c": 8.992, "beta": 108.91}, "sites": [["Ba", "2e", 0.211, 0.25, 0.0464], ["Ba", "2e", 0.2632, 0.25, 0.5682], ["Ge", "2e", 0.7918, 0.25, 0.208], ["Se", "2e", 0.592, 0.25, 0.3745], ["Se", "2e", 0.6297, 0.25, 0.9336], ["S", "4f", 0.0013, 0.0031, 0.734]], "relaxed_in": "r²SCAN+rVV10", "starting_structure": "a calculated one from the Open Quantum Materials Database"}, "values": {"electronic_permittivity": 4.9, "refractive_index": 2.21, "principal_refractive_indices": [2.192, 2.199, 2.253], "birefringence": 0.061, "reflectance_below_the_gap": 0.143, "electronic_polarisability_Å3_per_formula_unit": 27.4, "electronic_permittivity_tensor": [[4.87, 0, -0.12], [0, 4.84, 0], [-0.12, 0, 5.01]], "born_charges_e": [{"site": "Ba1", "mean": 2.53, "tensor": [[2.82, 0, -0.25], [0, 2.56, 0], [-0.05, 0, 2.21]]}, {"site": "Ba2", "mean": 2.88, "tensor": [[2.56, 0, 0.12], [0, 2.73, 0], [-0.12, 0, 3.35]]}, {"site": "Ge", "mean": 2.41, "tensor": [[2.4, 0, -0.21], [0, 2.19, 0], [-0.18, 0, 2.64]]}, {"site": "Se1", "mean": -2.03, "tensor": [[-2.44, 0, 0.64], [0, -1.62, 0], [0.72, 0, -2.02]]}, {"site": "Se2", "mean": -1.92, "tensor": [[-1.71, 0, -0.28], [0, -1.57, 0], [-0.41, 0, -2.48]]}, {"site": "S", "mean": -1.94, "tensor": [[-1.81, 0.04, -0.01], [0.1, -2.15, 0.08], [0.02, 0.02, -1.85]]}]}, "ground_state": {"method": "r²SCAN+rVV10", "program": "dft", "energy_above_hull_meV_per_atom": 0, "magnetic_order": "none"}, "notes_on_the_results": {"notes": ["Those differ slightly, which adds to the error of any difference between the runs, and can by itself fail a check.", "The field's k-mesh was a little too coarse. So HSE06's response is corrected by two thirds of the change that r²SCAN shows from that mesh to a converged one, since HSE06's electronic permittivity changed by about that share in our tests. Uncorrected, the mean electronic permittivity is 4.81."]}, "run_times": {"this_property": ["HSE06 single point (14 atoms, 12 k-points): 20 s on 16 vCPUs (Intel Xeon).", "HSE06 DFPT permittivity and Born charges with their ground state (14 atoms, 12 k-points): 15 min on 16 vCPUs (Intel Xeon).", "r²SCAN DFPT permittivity and Born charges with their ground state (14 atoms, 12 k-points): 75 s on 16 vCPUs (Intel Xeon).", "r²SCAN DFPT permittivity and Born charges with their ground state (14 atoms, 36 k-points, further k-points of its own for the field's response): 58 s on 16 vCPUs (AMD EPYC).", "Together these used 4.7 vCPU-hours."]}}